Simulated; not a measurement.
{"formula": "TiPt5Si", "space_group": "P4/mmm", "property": "electric field gradients and quadrupole couplings", "method": {"name": "r²SCAN", "program": "dft", "known_error": "These runs use's own PAW data, which differ from the ground state's."}, "notes": ["The gradients are for atoms at rest. Vzz is the tensor's principal value of largest size. A coupling is the size of eQVzz/h, for the isotope's tabulated quadrupole moment Q (Stone, IAEA, INDC(NDS)-0833, 2021). A site's number counts its element's sites in the structure's order.", "Spin–orbit coupling is left out, which can move the gradients at and beside Pt. In our tests it moved some heavy elements' by next to nothing, and Bi's in Bi₂Se₃ by over half."], "caution": "Some of these results are doubtful; see the notes after them.", "values": {"sites": {"Ti": {"Vzz_1e21_V_per_m2": 0.43, "asymmetry": 0.0, "isotope": "49Ti", "quadrupole_coupling_size_MHz": 2.55, "highest_NQR_line_MHz": 0.547}, "Pt1": {"Vzz_1e21_V_per_m2": -5.24, "asymmetry": 0.0, "Vzz_axis": "along c"}, "Pt2": {"Vzz_1e21_V_per_m2": -10.6, "asymmetry": 0.2, "Vzz_axis": "at right angles to c"}, "Si": {"Vzz_1e21_V_per_m2": 0.85, "asymmetry": 0.0}}}, "structure": {"cell": {"a": 3.949, "c": 6.827}, "sites": [["Ti", "1a", 0, 0, 0], ["Pt", "1c", 0.5, 0.5, 0], ["Pt", "4i", 0, 0.5, 0.2844], ["Si", "1d", 0.5, 0.5, 0.5]], "relaxed_in": "r²SCAN", "starting_structure": "a guess, made by putting other elements into another crystal's structure, and relaxing or resizing it with learned potentials"}, "ground_state": {"method": "r²SCAN", "program": "dft", "energy_above_hull_meV_per_atom": 0, "magnetic_order": "none"}, "notes_on_the_results": {"notes": ["By Löwdin's projections in the DFT code, Pt1's d orbitals hold 9.01 electrons, and dxy + dx²−y² − (dxz + dyz)/2 − dz² is −0.01, with z along the axis of Vzz; Pt2's d orbitals hold 8.99 electrons, and dxy + dx²−y² − (dxz + dyz)/2 − dz² is +0.07, with z along the axis of Vzz. These counts move charge from anions to cations, so they compare only between sites with like neighbours, and to about 0.03 electron. A positive imbalance makes Vzz more positive, but uneven p orbitals, which aren't counted, often outweigh it.", "The gradient at Pt1 and Pt2 is what is left of large parts that cancel.", "At Ti and Si, a coarser mesh of k-points may change the gradient by up to a quarter, or by 0.04 × 10²¹ V/m² where it is small.", "We haven't compared a gradient at Pt1 and Pt2 with measurement, so the known error doesn't cover it."]}, "run_times": {"this_property": ["r²SCAN single point with electric field gradients (7 atoms, 3,600 k-points): 90 s on 4 vCPUs (Intel Xeon).", "r²SCAN single point with electric field gradients on a coarser k-mesh as a check (7 atoms, 1,728 k-points): 20 s on 4 vCPUs (Intel Xeon).", "r²SCAN single point (7 atoms, 810 k-points): 18 s on 4 vCPUs (AMD EPYC).", "Together these used 8.5 vCPU-minutes."]}}